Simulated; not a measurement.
{"formula": "RbH3", "space_group": "R3m", "property": "electric field gradients and quadrupole couplings", "method": {"name": "r²SCAN", "program": "dft", "known_error": "In our tests on 74 crystals, 83 quadrupole couplings of various elements lay typically 10% from the measured ones, and within 25% four times in five, though small ones can be far off."}, "notes": ["The gradients are for atoms at rest. Vzz is the tensor's principal value of largest size. A coupling is the size of eQVzz/h, for the isotope's tabulated quadrupole moment Q (Stone, IAEA, INDC(NDS)-0833, 2021). A site's number counts its element's sites in the structure's order.", "Our tests had no ²H.", "The remaining notes are on the crystal's structure and ground state.", "The gap in r²SCAN is typically 20 to 30% too narrow, by our tests."], "values": {"sites": {"Rb": {"Vzz_1e21_V_per_m2": -0.75, "asymmetry": 0.03, "Vzz_axis": "along c (towards a neighbouring H)", "isotope": "87Rb", "quadrupole_coupling_size_MHz": 2.41, "highest_NQR_line_MHz": 1.2}, "H1": {"Vzz_1e21_V_per_m2": 0.022, "asymmetry": 0.01, "isotope": "2H", "quadrupole_coupling_size_MHz": 0.0015, "highest_NQR_line_MHz": 0.0012}, "H2": {"Vzz_1e21_V_per_m2": 2.63, "asymmetry": 0.0, "isotope": "2H", "quadrupole_coupling_size_MHz": 0.182, "highest_NQR_line_MHz": 0.136}, "H3": {"Vzz_1e21_V_per_m2": 2.97, "asymmetry": 0.0, "isotope": "2H", "quadrupole_coupling_size_MHz": 0.206, "highest_NQR_line_MHz": 0.154}}}, "structure": {"cell": {"a": 4.733, "c": 11.521}, "sites": [["Rb", "3a", 0, 0, 0], ["H", "3a", 0, 0, 0.2501], ["H", "3a", 0, 0, 0.4266], ["H", "3a", 0, 0, 0.4925]], "relaxed_in": "r²SCAN", "starting_structure": "a calculated one from the Alexandria database"}, "ground_state": {"method": "r²SCAN", "program": "dft", "energy_above_hull_meV_per_atom": 53, "magnetic_order": "none"}, "notes_on_the_results": {"notes": ["The remaining notes are on the crystal's structure and ground state.", "The crystal's relaxation began in space group Cm with 4 atoms in the primitive cell, and ended within 0.03 Å of the higher symmetry of space group R3m."]}, "run_times": {"this_property": ["r²SCAN single point with electric field gradients (4 atoms, 8×8×8 k-mesh): 9 s on 4 vCPUs (Intel Xeon)."]}}